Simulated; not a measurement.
{"formula": "Tl4SnSe4", "space_group": "P2_1/c", "property": "electric field gradients and quadrupole couplings", "method": {"name": "r²SCAN+rVV10", "program": "dft", "known_error": "In our tests on 74 crystals, 83 quadrupole couplings of various elements lay typically 10% from the measured ones, and within 25% four times in five, though small ones can be far off."}, "notes": ["The gradients are for atoms at rest. Vzz is the tensor's principal value of largest size. A site's number counts its element's sites in the structure's order.", "Spin–orbit coupling is left out, which can move the gradients at and beside Tl and Sn. In our tests it moved some heavy elements' by next to nothing, and Bi's in Bi₂Se₃ by over half.", "We haven't compared a gradient at Tl1, Tl2, Tl3 and Tl4 with measurement, so the known error doesn't cover it.", "The remaining notes are on the crystal's structure and ground state.", "The gap in r²SCAN+rVV10 is typically 20 to 30% too narrow, by our tests."], "caution": "Some of these results are doubtful; see the notes after them.", "values": {"sites": {"Tl1": {"Vzz_1e21_V_per_m2": 4.93, "asymmetry": 0.05}, "Tl2": {"Vzz_1e21_V_per_m2": -7.65, "asymmetry": 0.53}, "Tl3": {"Vzz_1e21_V_per_m2": -9.82, "asymmetry": 0.4}, "Tl4": {"Vzz_1e21_V_per_m2": 7.44, "asymmetry": 0.96}, "Sn": {"Vzz_1e21_V_per_m2": -1.36, "asymmetry": 0.83}, "Se1": {"Vzz_1e21_V_per_m2": 25.9, "asymmetry": 0.17, "Vzz_axis": "towards a neighbouring Sn"}, "Se2": {"Vzz_1e21_V_per_m2": 26.8, "asymmetry": 0.07, "Vzz_axis": "towards a neighbouring Sn"}, "Se3": {"Vzz_1e21_V_per_m2": 25.3, "asymmetry": 0.21, "Vzz_axis": "towards a neighbouring Sn"}, "Se4": {"Vzz_1e21_V_per_m2": 25.3, "asymmetry": 0.26, "Vzz_axis": "towards a neighbouring Sn"}}}, "structure": {"cell": {"a": 8.476, "b": 8.413, "c": 15.85, "beta": 102.65}, "sites": [["Tl", "4e", 0.0332, 0.0235, 0.1227], ["Tl", "4e", 0.2051, 0.1042, 0.6344], ["Tl", "4e", 0.3902, 0.6728, 0.6154], ["Tl", "4e", 0.3995, 0.7013, 0.3658], ["Sn", "4e", 0.2035, 0.1156, 0.3784], ["Se", "4e", 0.0672, 0.6885, 0.2195], ["Se", "4e", 0.1736, 0.6263, 0.97], ["Se", "4e", 0.297, 0.1401, 0.9693], ["Se", "4e", 0.4094, 0.056, 0.2876]], "relaxed_in": "r²SCAN+rVV10", "starting_structure": "a calculated one from the Materials Cloud three-dimensional crystals database, as copied in the data set Massive Atomic Diversity"}, "ground_state": {"method": "r²SCAN+rVV10", "program": "dft", "energy_above_hull_meV_per_atom": 0, "magnetic_order": "none"}, "notes_on_the_results": {"notes": ["By Löwdin's projections, Se1's p orbital along the axis of Vzz holds 1.30 electrons, and the two across it 1.61 each on average; Se2's p orbital along the axis of Vzz holds 1.29 electrons, and the two across it 1.61 each on average; Se4's p orbital along the axis of Vzz holds 1.30 electrons, and the two across it 1.60 each on average. These counts move charge from anions to cations, so they compare only between sites with like neighbours, and to about 0.03 electron. In our tests such counts followed large changes of a gradient, but not always those of about 10%.", "Where the asymmetry is near 1, Vzz's sign and axis say little.", "The remaining notes are on the crystal's structure and ground state.", "Learned potentials relaxed some other structures of this formula and put them higher, and DFT didn't calculate them, so one may still be lower."]}, "run_times": {"this_property": ["r²SCAN+rVV10 single point with electric field gradients (36 atoms, 40 k-points): 44 s on 16 vCPUs (AMD EPYC).", "r²SCAN+rVV10 single point (36 atoms, 40 k-points): 73 s on 16 vCPUs (AMD EPYC).", "Together these used 31 vCPU-minutes."]}}